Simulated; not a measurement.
{"formula": "La4RhPt3", "space_group": "Pmm2", "property": "electric field gradients and quadrupole couplings", "method": {"name": "r²SCAN", "program": "dft", "known_error": "These runs use's own PAW data, which differ from the ground state's."}, "notes": ["The gradients are for atoms at rest. Vzz is the tensor's principal value of largest size. A coupling is the size of eQVzz/h, for the isotope's tabulated quadrupole moment Q (Stone, IAEA, INDC(NDS)-0833, 2021). A site's number counts its element's sites in the structure's order.", "Spin–orbit coupling is left out, which can move the gradients at and beside Pt. In our tests it moved some heavy elements' by next to nothing, and Bi's in Bi₂Se₃ by over half."], "caution": "Some of these results are doubtful; see the notes after them.", "structure": {"cell": {"a": 3.991, "b": 4.49, "c": 11.101}, "sites": [["La", "1a", 0, 0, 0], ["La", "1b", 0, 0.5, 0.2795], ["La", "1c", 0.5, 0, 0.5131], ["La", "1d", 0.5, 0.5, 0.7808], ["Rh", "1a", 0, 0, 0.7435], ["Pt", "1b", 0, 0.5, 0.5571], ["Pt", "1c", 0.5, 0, 0.2355], ["Pt", "1d", 0.5, 0.5, 0.0558]], "relaxed_in": "r²SCAN", "starting_structure": "a calculated one from the Alexandria database"}, "values": {"sites": {"La1": {"Vzz_1e21_V_per_m2": 7.55, "asymmetry": 0.04, "isotope": "139La", "quadrupole_coupling_size_MHz": 37.6, "highest_NQR_line_MHz": 8.06}, "La2": {"Vzz_1e21_V_per_m2": 1.54, "asymmetry": 0.17, "isotope": "139La", "quadrupole_coupling_size_MHz": 7.69, "highest_NQR_line_MHz": 1.64}, "La3": {"Vzz_1e21_V_per_m2": 1.71, "asymmetry": 0.55, "isotope": "139La", "quadrupole_coupling_size_MHz": 8.51, "highest_NQR_line_MHz": 1.77}, "La4": {"Vzz_1e21_V_per_m2": 0.79, "asymmetry": 0.65, "isotope": "139La", "quadrupole_coupling_size_MHz": 3.94, "highest_NQR_line_MHz": 0.806}, "Rh": {"Vzz_1e21_V_per_m2": -3.81, "asymmetry": 0.01}, "Pt1": {"Vzz_1e21_V_per_m2": 16.3, "asymmetry": 0.09, "Vzz_axis": "along a"}, "Pt2": {"Vzz_1e21_V_per_m2": 15.5, "asymmetry": 0.24, "Vzz_axis": "along a"}, "Pt3": {"Vzz_1e21_V_per_m2": 14.5, "asymmetry": 0.51, "Vzz_axis": "along a"}}}, "ground_state": {"method": "r²SCAN", "program": "dft", "energy_above_hull_meV_per_atom": 5, "magnetic_order": "none"}, "notes_on_the_results": {"notes": ["By Löwdin's projections in the DFT code, Pt1's d orbitals hold 9.01 electrons, and dxy + dx²−y² − (dxz + dyz)/2 − dz² is −0.02, with z along the axis of Vzz; Pt2's d orbitals hold 9.03 electrons, and dxy + dx²−y² − (dxz + dyz)/2 − dz² is −0.03, with z along the axis of Vzz; Pt3's d orbitals hold 9.03 electrons, and dxy + dx²−y² − (dxz + dyz)/2 − dz² is −0.03, with z along the axis of Vzz. These counts move charge from anions to cations, so they compare only between sites with like neighbours, and to about 0.03 electron. A positive imbalance makes Vzz more positive, but uneven p orbitals, which aren't counted, often outweigh it.", "The gradient at Pt1, Pt2 and Pt3 is what is left of large parts that cancel.", "At La1, La2, La3, La4 and Rh, a coarser mesh of k-points may change the gradient by up to a quarter, or by 0.04 × 10²¹ V/m² where it is small.", "We haven't compared a gradient at Pt1, Pt2 and Pt3 with measurement, so the known error doesn't cover it."]}, "run_times": {"this_property": ["r²SCAN single point with electric field gradients (8 atoms, 1,950 k-points): 47 s on 16 vCPUs (Intel Xeon).", "r²SCAN single point with electric field gradients on a coarser k-mesh as a check (8 atoms, 880 k-points): 94 s on 4 vCPUs (Intel Xeon).", "r²SCAN single point (8 atoms, 432 k-points): 56 s on 4 vCPUs (AMD EPYC).", "Together these used 23 vCPU-minutes."]}}